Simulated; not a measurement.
{"film": "amorphous HfO₂", "guest": "Pb", "method": "Plane-wave PAW DFT in our DFT code, at Γ, in fixed periodic cells with one added atom of the guest. Many starts were proposed by a learned potential, and r²SCAN found every structure here, with a cutoff of 330 eV, coarse grids and a held total spin. Energies are single points at those structures, with a free spin and the program's search for lower electronic states, in r²SCAN, r²SCAN+rVV10 and PBEsol at 570 eV, and in HSE06 and DD-PBE0 at 510 eV. (The cutoffs are smooth, and the program's warnings quote their upper ends, 10% higher.) Another method may prefer another site, spin or path than r²SCAN's. DD-PBE0 is PBE0 with 1/ε∞ of exact exchange, here 0.23. A full shell with a wide gap was tested for a magnetic state only in r²SCAN. There is no spin–orbit coupling, and no thermal or zero-point term. A cell's highest filled and lowest empty Kohn–Sham levels are given where they lie at the guest, shifted for its images, which can put them outside the gap.", "cells": "The film is modelled by 6 periodic cells, with no surface, which were chosen from 12 for a low energy and a wide gap. First the learned potential PET-MAD-S 1.6 quenched them from the melt at a median rate of about 70 K/ps, with springs to keep hot anions from pairing. r²SCAN, in an earlier build of our DFT code, then aged each by keeping whichever of over 100 local disturbances lowered it, and r²SCAN+rVV10 relaxed it to zero stress. This record uses 4 of them.", "check_against_measurements": "We found no measured energy of solution or charge level to check these against. Ten ions' bonds in silica, two silicate glasses and As₂Se₃ were a mean of 3.7% from those in X-ray absorption, and mostly too long, which missed our mark of 3%. The measured ions have compensating charges nearby, which these lack, and six are in a glass of another composition.", "known_errors": "Cells scatter by a median 0.14 eV, and in 10 trials another seed's first search moved the stablest energy by a mean of 0.15 eV (each about 6% of a typical one), and at worst by 0.65 eV. In cells four times as large, 9 energies at charge +1 moved by a mean of 0.02 eV (about 1%), 16 at +2 by 0.10 eV (2%), and 10 at higher charges by 0.25 eV (5%), and at worst by 0.53 eV. About a tenth of charged sites have a potential that is centred away from the guest, and can be further off. VASP's r²SCAN, at the same structures, differed from 21 energies of solution by a mean of 0.04 eV (1.5%). A search twice as hard found a site over 0.1 eV lower for 16 of 81 charges, and ended that much higher for 3. Real films have rarer and deeper sites, and other defects, than a few small cells do, and their density may differ.", "film_alone": {"atoms_in_a_cell": {"Hf": 36, "O": 72}, "density_g_per_cm3": 9.71, "r²SCAN_permittivity_at_Γ_as_a_median_of_three_cells": {"static": 19.0, "optical": 4.43}, "gap_at_Γ_eV": {"r²SCAN": 4.46, "r²SCAN+rVV10": 4.43, "PBEsol": 3.91, "HSE06": 5.57, "DD-PBE0": 6.14}}, "definitions": "An energy of solution is that of moving one atom from its own crystal (fcc Pb, relaxed in each semilocal method on a dense mesh), or from the vacuum, to the lowest site found in a cell. Any electrons go to or from the middle of that method's gap. A real contact sets another Fermi level, and each eV higher adds the charge × 1 eV, so a negative energy needn't mean that the metal dissolves. A charge is the whole cell's, and needn't be the guest's oxidation state. Its images are corrected by Kumagai and Oba's scheme. Charges from 0 to +4 were tried. A learned potential relaxed over 100 starts in a cell, in its voids and its bonds, and at each charge r²SCAN relaxed the lowest few and some others. In cell 1 r²SCAN also started from low sites found there for Ru, Mo and Cd. In cell 2 r²SCAN also started from low sites found there for Bi, Mg and Ba. In cell 3 r²SCAN also started from low sites found there for Ag, Ba and Mo. In cell 4 r²SCAN also started from low sites found there for In, Sr and Ba. The guest replaces no atom, so a slow reaction with the film could end lower. A charge has values only if r²SCAN leaves no loose electron, hole or spin in the film in at least half of the cells, though the film's own bonds may take up or give a pair of electrons. A level under 0 or over the gap lies in a band. Two of the film's atoms count as bonded up to 0.33 Å over their covalent radii's sum, unless both are Si, Ge, B or P and they share two or more N, O or C neighbours. A bond is listed as broken or made only if their distance also changes by over 0.5 Å, and a metal's contacts with metals, Si or Ge aren't listed.", "stablest_charge_at_mid-gap": {"r²SCAN": "+2", "r²SCAN+rVV10": "+2", "PBEsol": "+2", "HSE06": "+2", "DD-PBE0": "+2"}, "its_mean_energy_of_solution_eV": {"from_its_crystal": {"r²SCAN": 0.48, "r²SCAN+rVV10": 0.13, "PBEsol": 0.37}, "from_the_free_atom": {"r²SCAN": -2.34, "r²SCAN+rVV10": -2.97, "PBEsol": -2.98, "HSE06": -2.31, "DD-PBE0": -2.31}}, "references'_moments_μB": {"the_free_atom": 2.0}, "mean_charge_levels_over_the_valence_edge_eV": {"r²SCAN": {"+4/+2": 0.29, "+2/0": 3.24}, "r²SCAN+rVV10": {"+4/+2": 0.29, "+2/0": 3.21}, "PBEsol": {"+4/+2": 0.14, "+2/0": 2.84}, "HSE06": {"+4/+2": 1.05, "+2/0": 3.98}, "DD-PBE0": {"+4/+2": 1.33, "+2/0": 4.26}}, "methods_agree_on": {"the_stablest_charge": true, "the_sign_from_its_crystal": true, "the_sign_from_the_free_atom": true}, "by_charge": {"0": {"mean_from_its_crystal_eV": {"r²SCAN": 2.49, "r²SCAN+rVV10": 2.12, "PBEsol": 2.14}, "mean_from_the_free_atom_eV": {"r²SCAN": -0.32, "r²SCAN+rVV10": -0.98, "PBEsol": -1.2, "HSE06": 0.08, "DD-PBE0": 0.06}, "r²SCAN_lowest_sites": {"cell 1": {"from_its_crystal_eV": 3.75, "film's_bonds_changed": {"broken": {"Hf–O": 1}}, "neighbours_Å": "O 2.27, O 2.43, O 2.55, O 2.68, Hf 2.77, Hf 2.85", "guest's_Bader_charge_e": 0.5, "cell's_moment_μB": 0, "highest_filled_level": {"over_the_film's_valence_edge_eV": 2.85, "share_on_the_guest": 0.33}, "atoms_within_3.6_Å_of_the_guest_xyz": "O 1.02 -1.96 -0.53; O -1.33 -2.03 0.08; O 1.61 1.72 0.98; O -2.51 0.61 -0.70; Hf 0.96 -1.96 1.71; O -1.49 1.14 2.05; O -0.53 2.73 -0.14; Hf -1.27 1.74 -1.86; O 2.80 -1.10 0.86; Hf 0.05 2.41 2.15; O 0.70 1.97 -2.50; O 0.33 -0.45 3.23; O 3.21 0.28 -1.13; Hf 1.49 2.98 -0.84; O 1.50 -1.12 -2.96; O -1.58 -0.14 -3.14; Hf -2.74 -1.41 -1.70; Hf 2.77 -1.71 -1.42"}, "cell 2": {"from_its_crystal_eV": 1.71, "film's_bonds_changed": {"broken": {"Hf–O": 32}, "made": {"Hf–O": 37}}, "neighbours_Å": "O 2.43, O 2.52, O 2.54, O 2.59, O 2.62, Hf 3.50", "guest's_Bader_charge_e": 0.48, "cell's_moment_μB": 0, "highest_filled_level": {"over_the_film's_valence_edge_eV": 2.22, "share_on_the_guest": 0.31}}, "cell 3": {"from_its_crystal_eV": 2.18, "film's_bonds_changed": {"broken": {"Hf–O": 7}, "made": {"Hf–O": 8}}, "neighbours_Å": "O 2.65, O 2.66, O 2.67, O 2.71, Hf 3.15", "guest's_Bader_charge_e": 0.4, "cell's_moment_μB": 0, "highest_filled_level": {"over_the_film's_valence_edge_eV": 2.65, "share_on_the_guest": 0.4}, "atoms_within_3.6_Å_of_the_guest_xyz": "O -1.28 0.81 2.17; O 0.58 -2.57 0.34; O 0.43 2.59 0.49; O 1.02 0.93 -2.34; O -1.93 -1.64 1.29; Hf -2.64 0.83 -1.51; Hf 2.39 1.81 1.17; O -1.27 2.39 -1.81; Hf 0.74 2.75 -1.64; O -2.45 -1.17 -1.90; O 1.33 1.25 2.87; Hf -0.21 -2.57 2.36; Hf -1.15 2.80 1.87; O -2.43 2.57 0.37"}, "cell 4": {"from_its_crystal_eV": 2.31, "film's_bonds_changed": {"broken": {"Hf–O": 12}, "made": {"Hf–O": 16}}, "neighbours_Å": "O 2.46, O 2.50, O 2.59, O 2.64, Hf 2.95", "guest's_Bader_charge_e": 0.36, "cell's_moment_μB": 0, "highest_filled_level": {"over_the_film's_valence_edge_eV": 2.31, "share_on_the_guest": 0.37}, "atoms_within_3.6_Å_of_the_guest_xyz": "O 2.24 0.95 -0.37; O 0.03 -0.01 2.50; O -0.77 -0.42 -2.43; O -2.31 0.52 1.16; Hf -1.74 2.35 0.33; Hf 0.36 -2.06 -2.19; O 2.35 -0.69 1.85; O 2.39 -1.25 -1.69; O -1.67 2.15 -1.68; O 0.03 3.07 0.96; Hf 0.95 -2.14 2.38; Hf 1.97 2.78 0.27; Hf -1.88 -0.46 2.97; O -1.19 -3.11 -1.32"}}}, "+1": {"mean_from_its_crystal_eV": {"r²SCAN": 1.62, "r²SCAN+rVV10": 1.26, "PBEsol": 1.46}, "mean_from_the_free_atom_eV": {"r²SCAN": -1.2, "r²SCAN+rVV10": -1.84, "PBEsol": -1.88, "HSE06": -0.94, "DD-PBE0": -0.94}, "r²SCAN_lowest_sites": {"cell 1": {"from_its_crystal_eV": 2.81, "charge_correction_in_that_eV": 0.08, "film's_bonds_changed": {"broken": {"Hf–O": 10}, "made": {"Hf–O": 9}}, "neighbours_Å": "O 2.31, O 2.46, O 2.47, O 2.71, Hf 2.96", "guest's_Bader_charge_e": 0.89, "cell's_moment_μB": 1.0, "guest's_Hirshfeld_moment_μB": 0.35, "highest_filled_level": {"over_the_film's_valence_edge_eV": 2.6, "share_on_the_guest": 0.32}, "atoms_within_3.6_Å_of_the_guest_xyz": "O 1.76 -1.41 0.49; O -1.15 -2.08 0.63; O 1.36 1.70 1.17; O -2.58 0.63 -0.55; O -0.74 2.73 0.03; Hf 0.55 -1.95 2.04; O 1.14 -0.95 -2.50; Hf -1.52 1.86 -1.73; O 0.48 2.03 -2.24; O -1.75 1.17 2.30; O 3.19 0.26 -0.70; Hf 1.28 3.08 -0.61; Hf -0.14 2.40 2.44; O -1.32 -2.34 -2.13; O 0.10 -0.35 3.43; O -1.83 -0.08 -3.00; Hf 2.83 -1.65 -1.42"}, "cell 2": {"from_its_crystal_eV": 1.41, "charge_correction_in_that_eV": 0.1, "film's_bonds_changed": {"broken": {"Hf–O": 28}, "made": {"Hf–O": 32}}, "neighbours_Å": "O 2.35, O 2.35, O 2.35, O 2.64, O 2.71", "guest's_Bader_charge_e": 1.26, "cell's_moment_μB": 1.0, "guest's_Hirshfeld_moment_μB": 0.11, "atoms_within_3.6_Å_of_the_guest_xyz": "O -1.99 0.48 -1.14; O 0.15 -1.93 1.34; O -0.25 -1.94 -1.31; O 1.80 0.30 -1.91; O 2.42 -1.21 0.11; O -0.82 0.55 2.77; O -2.48 1.76 1.29; Hf -2.05 2.49 -0.94; Hf -0.51 2.57 2.19; Hf 3.36 0.59 -0.31; Hf 2.05 -1.66 2.19; Hf 0.82 -1.35 -3.05; O 3.03 0.27 1.85"}, "cell 3": {"from_its_crystal_eV": 1.19, "charge_correction_in_that_eV": 0.1, "film's_bonds_changed": "none", "neighbours_Å": "O 2.37, O 2.57, O 2.63, O 2.67, Hf 3.18", "guest's_Bader_charge_e": 0.97, "cell's_moment_μB": 1.0, "guest's_Hirshfeld_moment_μB": 0.37, "highest_filled_level": {"over_the_film's_valence_edge_eV": 2.62, "share_on_the_guest": 0.34}, "lowest_empty_level": {"over_the_film's_valence_edge_eV": 3.85, "share_on_the_guest": 0.31}, "atoms_within_3.6_Å_of_the_guest_xyz": "O -1.57 -1.35 1.14; O -1.12 1.12 2.03; O 0.95 -2.42 0.44; O 0.80 0.64 -2.47; O -1.81 -0.91 -1.90; O 0.72 2.70 0.31; O 1.43 0.75 2.44; Hf -2.39 1.12 -1.77; Hf 1.17 2.42 -1.75; O 2.76 1.55 -0.64; Hf 0.18 -2.37 2.44; Hf 2.53 1.97 1.31; O -0.91 2.58 -2.14; Hf -2.91 -1.92 -0.28; Hf -0.92 3.05 1.57; O -3.56 0.08 -0.45; O -2.36 2.70 0.03"}, "cell 4": {"from_its_crystal_eV": 1.05, "charge_correction_in_that_eV": 0.05, "film's_bonds_changed": {"broken": {"Hf–O": 15}, "made": {"Hf–O": 16}}, "neighbours_Å": "O 2.30, O 2.45, O 2.51, Hf 3.07", "guest's_Bader_charge_e": 1.06, "cell's_moment_μB": 1.0, "guest's_Hirshfeld_moment_μB": 0.31, "highest_filled_level": {"over_the_film's_valence_edge_eV": 3.32, "share_on_the_guest": 0.27}, "atoms_within_3.6_Å_of_the_guest_xyz": "O 1.85 -0.08 -1.37; O -1.00 1.85 -1.26; O -1.15 -1.85 -1.24; O 1.42 2.35 0.00; O 1.76 -0.99 1.96; O -0.93 -2.28 1.44; Hf 1.00 -2.74 0.97; O -1.32 0.33 2.83; Hf 0.93 0.24 3.35; Hf -0.35 3.47 -0.25; O 2.02 -2.88 -0.76"}}}, "+2": {"mean_from_its_crystal_eV": {"r²SCAN": 0.48, "r²SCAN+rVV10": 0.13, "PBEsol": 0.37}, "mean_from_the_free_atom_eV": {"r²SCAN": -2.34, "r²SCAN+rVV10": -2.97, "PBEsol": -2.98, "HSE06": -2.31, "DD-PBE0": -2.31}, "r²SCAN_lowest_sites": {"cell 1": {"from_its_crystal_eV": 1.74, "charge_correction_in_that_eV": 0.32, "film's_bonds_changed": {"broken": {"Hf–O": 10}, "made": {"Hf–O": 8}}, "neighbours_Å": "O 2.17, O 2.43, O 2.43, O 2.62, Hf 2.96", "guest's_Bader_charge_e": 1.33, "cell's_moment_μB": 0, "atoms_within_3.6_Å_of_the_guest_xyz": "O 1.57 -1.17 0.93; O -1.15 -1.84 1.09; O 1.05 -0.76 -2.06; O 1.22 1.77 1.49; O 0.40 2.10 -1.77; O -2.70 0.83 -0.21; O -1.33 -2.08 -1.64; Hf -1.65 2.08 -1.32; O -0.84 2.92 0.42; Hf 0.49 -1.85 2.50; O 3.12 0.38 -0.31; O -1.91 0.09 -2.63; Hf 2.80 -1.53 -1.05; O -1.81 1.28 2.62; Hf 1.19 3.24 -0.21; Hf -0.82 -3.44 -0.20; Hf 1.72 1.03 -2.98"}, "cell 2": {"from_its_crystal_eV": 0.39, "charge_correction_in_that_eV": 0.33, "film's_bonds_changed": {"broken": {"Hf–O": 27}, "made": {"Hf–O": 32}}, "neighbours_Å": "O 2.26, O 2.29, O 2.36, O 2.65", "guest's_Bader_charge_e": 1.35, "cell's_moment_μB": 0, "atoms_within_3.6_Å_of_the_guest_xyz": "O -0.21 -1.85 -1.28; O -1.96 0.51 -1.06; O 0.19 -1.93 1.34; O 1.83 0.34 -1.89; O 2.46 -1.19 0.14; O -0.77 0.58 2.75; O -2.46 1.83 1.34; Hf -2.02 2.53 -0.89; Hf 0.85 -1.31 -3.04; Hf 3.37 0.62 -0.29; Hf 2.10 -1.65 2.22; Hf -0.54 2.65 2.27; O 3.00 0.33 1.88; Hf 0.90 -3.43 -0.35"}, "cell 3": {"from_its_crystal_eV": 0.32, "charge_correction_in_that_eV": 0.35, "film's_bonds_changed": "none", "neighbours_Å": "O 2.31, O 2.37, O 2.52, O 2.62", "guest's_Bader_charge_e": 1.39, "cell's_moment_μB": 0, "atoms_within_3.6_Å_of_the_guest_xyz": "O 0.78 -2.11 0.51; O -1.72 -1.10 1.20; O -1.78 -0.57 -1.70; O 0.70 0.86 -2.37; O 1.19 0.80 2.39; O -1.32 1.33 2.10; O 0.52 2.92 0.39; O 2.58 1.81 -0.51; Hf 0.99 2.64 -1.64; Hf 0.01 -2.17 2.57; Hf -2.68 1.39 -1.77; Hf 2.31 2.21 1.46; Hf -3.08 -1.69 -0.19; O -1.10 2.72 -2.03"}, "cell 4": {"from_its_crystal_eV": -0.54, "charge_correction_in_that_eV": 0.26, "film's_bonds_changed": {"broken": {"Hf–O": 16}, "made": {"Hf–O": 17}}, "neighbours_Å": "O 2.25, O 2.27, O 2.47, O 2.60", "guest's_Bader_charge_e": 1.4, "cell's_moment_μB": 0, "highest_filled_level": {"over_the_film's_valence_edge_eV": -0.31, "share_on_the_guest": 0.18}, "atoms_within_3.6_Å_of_the_guest_xyz": "O 1.86 -0.24 -1.23; O -1.09 1.72 -1.00; O -1.00 -1.97 -1.10; O 1.40 2.19 0.11; O -0.82 -2.28 1.55; O 1.79 -1.14 2.00; O -1.27 0.23 2.86; Hf 1.05 -2.95 1.19; Hf -0.32 3.40 -0.12; Hf 2.91 1.62 -1.25; Hf 0.97 0.10 3.43"}}}, "+4": {"mean_from_its_crystal_eV": {"r²SCAN": 4.36, "r²SCAN+rVV10": 3.98, "PBEsol": 3.99}, "mean_from_the_free_atom_eV": {"r²SCAN+rVV10": 0.88, "PBEsol": 0.64, "HSE06": 1.16, "DD-PBE0": 1.18}, "r²SCAN_lowest_sites": {"cell 1": {"from_its_crystal_eV": 5.79, "charge_correction_in_that_eV": 1.21, "film's_bonds_changed": {"broken": {"Hf–O": 5}, "made": {"Hf–O": 3, "O–O": 1}}, "neighbours_Å": "O 2.18, O 2.42, O 2.43, O 2.49, Hf 2.94", "guest's_Bader_charge_e": 1.33, "cell's_moment_μB": 0}, "cell 2": {"charge_correction_in_that_eV": 1.18, "film's_bonds_changed": {"broken": {"Hf–O": 19}, "made": {"Hf–O": 25}}, "neighbours_Å": "O 2.03, O 2.06, O 2.12, O 2.19, O 2.28, O 2.40", "guest's_Bader_charge_e": 2.12, "cell's_moment_μB": 0, "lowest_empty_level": {"over_the_film's_valence_edge_eV": 1.65, "share_on_the_guest": 0.28}, "atoms_within_3.6_Å_of_the_guest_xyz": "O -1.68 1.12 0.27; O 2.01 0.17 -0.40; O 0.37 -0.10 2.09; O 0.12 -2.18 0.05; O -0.15 -1.05 -2.02; O 0.26 1.79 -1.58; O -1.95 -1.60 1.28; Hf -3.09 -0.47 -0.10; Hf -0.18 -2.40 2.13; Hf 2.56 0.02 2.00; Hf 1.84 -0.53 -2.64; O 2.21 1.92 1.45; Hf 2.19 2.36 -0.78; O 1.99 -2.03 1.79; O -2.68 0.59 -2.01; Hf -1.63 2.50 -1.79"}, "cell 3": {"from_its_crystal_eV": 4.03, "charge_correction_in_that_eV": 1.08, "film's_bonds_changed": {"broken": {"Hf–O": 9}, "made": {"Hf–O": 9, "O–O": 1}}, "neighbours_Å": "O 2.30, O 2.32, O 2.65, O 2.66", "guest's_Bader_charge_e": 1.4, "cell's_moment_μB": 0, "atoms_within_3.6_Å_of_the_guest_xyz": "O 0.59 -2.16 0.52; O -1.66 -0.51 -1.53; O -1.89 -1.26 1.36; O 1.00 1.14 -2.19; O -1.40 1.18 2.29; O 0.64 3.00 0.62; O -1.29 2.55 -1.45; O 1.14 1.43 2.76; Hf -0.21 -2.25 2.57; Hf 0.83 2.97 -1.51; Hf -2.79 1.20 -1.64"}, "cell 4": {"from_its_crystal_eV": 3.12, "charge_correction_in_that_eV": 1.09, "film's_bonds_changed": {"broken": {"Hf–O": 17}, "made": {"Hf–O": 19}}, "neighbours_Å": "O 2.08, O 2.08, O 2.08, O 2.12", "guest's_Bader_charge_e": 2.08, "cell's_moment_μB": 0, "lowest_empty_level": {"over_the_film's_valence_edge_eV": 0.94, "share_on_the_guest": 0.31}, "atoms_within_3.6_Å_of_the_guest_xyz": "O 2.06 -0.23 -0.12; O -0.76 0.72 -1.79; O -0.64 -1.96 -0.25; O -1.03 1.59 0.95; O 1.68 2.20 1.18; O -0.53 -2.01 2.45; O 0.05 -1.50 -2.88; O 1.86 2.17 -1.84; Hf -2.24 2.12 -1.58; Hf 0.10 3.49 0.80"}}}}, "charges_with_no_value": {"+3": "In r²SCAN a hole lies in the film, or in a new bond between its anions, in most or all of the cells."}, "doubts": ["Some of these results are doubtful; see the notes after them."], "notes_on_the_results": {"doubts": ["At charge 0 in cell 2, the film ends 0.86 eV lower in r²SCAN once the guest is taken out again, and that gain isn't counted.", "At charge +1 in cell 2, in r²SCAN, r²SCAN+rVV10, PBEsol, HSE06 and DD-PBE0, an electron lies in the film, away from the guest.", "At charge +1 in cell 2, the film ends 1.27 eV lower in r²SCAN once the guest is taken out again, and that gain isn't counted.", "At charge +1 in cell 4, the charge may only just stay at the guest, as it didn't in the search's first look, which can have been at another site.", "At charge +2 in cell 2, the film ends 1.27 eV lower in r²SCAN once the guest is taken out again, and that gain isn't counted.", "At charge +4 in cell 1, in r²SCAN, r²SCAN+rVV10, PBEsol, HSE06 and DD-PBE0, a hole lies in the film, or in a new bond between its anions.", "At charge +4 in cell 2, the film ends 1.22 eV lower in r²SCAN once the guest is taken out again, and that gain isn't counted.", "At charge +4 in cell 3, in r²SCAN, r²SCAN+rVV10, PBEsol, HSE06 and DD-PBE0, a hole lies in the film, or in a new bond between its anions."]}, "run_times": ["the guest's starting places, by geometry alone, 4 runs: 5 to 6 s each on 4 vCPUs (AMD EPYC 9755).", "relaxations with a learned potential, and not DFT, 40 runs (109 atoms): 6 to 27 s each on one shared H100.", "relaxations at each charge, in r²SCAN at the searches' cutoff, in our DFT code, 4 runs (109 atoms): 96 to 134 s each on one H100.", "relaxations at each charge, in r²SCAN at the searches' cutoff, in our DFT code, 23 runs (109 atoms): 227 to 2,141 s each on 4 vCPUs (AMD EPYC 9755).", "relaxations of the film with the guest taken out, in r²SCAN at the searches' cutoff, in our DFT code, 15 runs (108 atoms): 159 to 1,008 s each on 4 vCPUs (AMD EPYC 9755).", "single points in r²SCAN, with the search for lower states, in our DFT code, 15 runs (108 atoms): 112 to 728 s each on 8 vCPUs (AMD EPYC 9755).", "single points in r²SCAN, then r²SCAN+rVV10, then PBEsol, with the search for lower states, in our DFT code, 24 runs (108 to 109 atoms): 116 to 929 s each on 8 vCPUs (AMD EPYC, AMD EPYC 9755).", "single points in HSE06, then DD-PBE0, with the search for lower states, in our DFT code, 4 runs (108 atoms): 16 to 25 s each on one H200.", "single points in HSE06, then DD-PBE0, with the search for lower states, in our DFT code, 20 runs (109 atoms): 18 to 51 s each on one H100.", "the free atom in r²SCAN, in our DFT code (1 atoms): 520 s on 8 vCPUs (AMD EPYC).", "the free atom in r²SCAN+rVV10, in our DFT code (1 atoms): 533 s on 8 vCPUs (AMD EPYC).", "the free atom in PBEsol, in our DFT code (1 atoms): 472 s on 8 vCPUs (AMD EPYC).", "the free atom in HSE06, in our DFT code (1 atoms): 110 s on 8 vCPUs (AMD EPYC).", "the free atom in DD-PBE0, in our DFT code (1 atoms): 139 s on 8 vCPUs (AMD EPYC 9755).", "the guest's own crystal, relaxed in r²SCAN, in our DFT code (1 atoms): 16 s on 8 vCPUs (AMD EPYC).", "the guest's own crystal, relaxed in r²SCAN+rVV10, in our DFT code (1 atoms): 16 s on 8 vCPUs (AMD EPYC).", "the guest's own crystal, relaxed in PBEsol, in our DFT code (1 atoms): 12 s on 8 vCPUs (AMD EPYC)."]}